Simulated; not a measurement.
{"formula": "GeO", "space_group": "I4/m", "property": "orbital make-up of the electronic states", "method": {"name": "r²SCAN+rVV10, with Löwdin's projections of the states", "program": "our DFT code", "known_error": "In our tests on 61 crystals, our DFT code and VASP agreed within 0.05 eV on a centre and 1 point on a share nine times in ten, but another choice of orbitals often changes a share by 10 to 60% of itself, and typically moves a centre by 0.1 eV, or by 0.3 for an early metal's d and 0.7 for a metal's p."}, "notes": ["Our DFT code projects the states on free atoms' orbitals, made orthogonal by Löwdin's method, and our own script averages over energy, so counts and shares are approximate.", "A shell's centre is the mean energy of the middle 80% of its filled states, over all its element's atoms, and its marks are the means around their 10% and 90% points. Its count includes its share of the bonds, so a formally empty shell has one too.", "What a shell has below the lowest energy that is counted, as in the 2s bands of N, O and F, is left out, so its count can be short.", "Energies are from the valence-band top, and states are counted down to −12 eV, or −17 for Ge 4s. A shell may have gaps between its marks, so its centre is a mean and needn't be a level. Weight in a distant band can pull a mark far out, and the centre too.", "The shares of the highest filled and the lowest empty state are means over any states that are degenerate with them. Those within 0.3 eV can differ, since a flatter band nearby can outweigh that state.", "The rest of the states lies in shells that aren't named, such as most elements' outer s, or in no orbital, as between the atoms.", "The remaining notes are on the crystal's structure and ground state.", "The gap in r²SCAN+rVV10 is typically 20 to 30% too narrow, by our tests."], "caution": "The crystal's structure or ground state is in some doubt; see the notes after the results.", "structure": {"cell": {"a": 9.623, "c": 2.933}, "sites": [["Ge", "8h", 0.0499, 0.2706, 0], ["O", "8h", 0.123, 0.6274, 0]], "relaxed_in": "r²SCAN+rVV10", "starting_structure": "a calculated one from the Alexandria database"}, "values": {"filled_shells": {"Ge 4s": {"electrons_per_atom": 1.5, "centre_eV": -5.56, "lower_mark_eV": -9.9, "upper_mark_eV": -0.9}, "Ge 4p": {"electrons_per_atom": 1.4, "centre_eV": -3.79, "lower_mark_eV": -7.5, "upper_mark_eV": -1.0}, "O 2p": {"electrons_per_atom": 4.9, "centre_eV": -5.01, "lower_mark_eV": -9.0, "upper_mark_eV": -2.1}}, "shares_within_0.3_eV_of_the_valence_band_top_percent": {"Ge 4s": 41, "Ge 4p": 33, "O 2p": 24, "the rest": 1}, "shares_within_0.3_eV_of_the_conduction_band_bottom_percent": {"Ge 4p": 70, "O 2p": 11, "Ge 4s": 3, "the rest": 15}, "shares_of_the_highest_filled_state_percent": {"Ge 4s": 44, "Ge 4p": 33, "O 2p": 23, "the rest": 1}, "shares_of_the_lowest_empty_state_percent": {"Ge 4p": 72, "O 2p": 11, "Ge 4s": 1, "the rest": 16}}, "ground_state": {"method": "r²SCAN+rVV10", "program": "our DFT code", "energy_above_hull_meV_per_atom": 242, "magnetic_order": "none"}, "notes_on_the_results": {"notes": ["The remaining notes are on the crystal's structure and ground state.", "Another structure of this formula, one built by analogy with a form of PbO, in space group Pca2_1, whose strongest bonds, judged by their lengths, form layers, lies 72 meV per atom below the crystal."]}, "run_times": {"this_property": ["Our DFT code, r²SCAN+rVV10 single point with density of states (8 atoms, 9×9×9 k-mesh, 20×20×20 k-mesh for the density of states): 25 s on 16 vCPUs (AMD EPYC)."]}}